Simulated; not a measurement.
{"formula": "FeRh4Pt5", "space_group": "Pmmm", "property": "magnetocrystalline anisotropy and orbital moments", "method": {"name": "r²SCAN with spin–orbit coupling, in the projected form, by second variation, summed by tetrahedra", "program": "dft", "known_error": "On 20 ferromagnetic metals in our tests, given their measured structures and orders, it had the measured easy direction for 16 and the anisotropy constant within a factor of two for 10, but another order can reverse its sign. r²SCAN has no unique form for spins that can tilt. On 60 random magnets with small cells, in the DFT code but with smearing, older PAW data and coarser k-meshes, the spin–orbit part in its multicollinear form, which we trust less, differed from the projected form's by a median of 21%, and had the other sign for 6. In the projected form, second variation came within 10% of self-consistent runs for 56 of the 58 of those that had both."}, "notes": ["These values belong to the calculated collinear order, which may well not be the real one, and another order would have others.", "The anisotropy field is 2K/M, the magnetic hardness is √(K/μ₀M²), and the bound on the energy product is for a coercivity as large as that field.", "With so heavy an element, second variation can be a third off a self-consistent result.", "The anisotropy is for 0 K, and includes the dipolar energy. We haven't tested the orbital moments against measurements.", "An element's sites are numbered as they come in the structure.", "The remaining notes are on the crystal's structure and ground state.", "r²SCAN puts the magnetic metals Cr, Fe and Co too low in energy beside many of their compounds, so one that has been made can seem unstable, most of all where that element is among its competing phases.", "The magnetic orders were compared without spin–orbit coupling, which is strong on Rh, and can change which is lowest.", "r²SCAN can give a metal moments that are too large, or that the real one lacks, and can choose the wrong order."], "caution": "The crystal's structure or ground state is in some doubt; see the notes after the results.", "values": {"anisotropy_constant_MJ_per_m3": 1.04, "anisotropy_energy_meV_per_magnetic_atom": 0.94, "easy_axis": "b", "hard_axis": "a", "direction_is_clear_of_the_k_point_error": true, "anisotropy_field_T": 4.3, "magnetic_hardness_parameter": 1.9, "bound_on_the_energy_product_kJ_per_m3": 72, "spin_magnetisation_T": 0.6, "orbital_moments_μB": {"spins along b": {"Fe": 0.075, "Rh1": 0.063, "Rh2": 0.055, "Pt1": 0.03, "Pt2": 0.071, "Pt3": 0.048}, "spins along c": {"Fe": 0.098, "Rh1": 0.055, "Rh2": 0.057, "Pt1": 0.013, "Pt2": 0.076, "Pt3": 0.04}}}, "structure": {"cell": {"a": 2.727, "b": 3.872, "c": 13.698}, "sites": [["Fe", "1a", 0, 0, 0], ["Rh", "2q", 0, 0, 0.1987], ["Rh", "2q", 0, 0, 0.4005], ["Pt", "1h", 0.5, 0.5, 0.5], ["Pt", "2t", 0.5, 0.5, 0.0976], ["Pt", "2t", 0.5, 0.5, 0.2978]], "relaxed_in": "r²SCAN", "starting_structure": "a calculated one from the Alexandria database"}, "ground_state": {"method": "r²SCAN", "program": "dft", "energy_above_hull_meV_per_atom": 47, "magnetic_order": "ferromagnetic", "kind_of_order_is_decided_in_this_method": false}, "notes_on_the_results": {"notes": ["Spin–orbit coupling is added to the collinear state by second variation. In r²SCAN the spin moments within atomic spheres are Fe 3.41, Rh1 0.79, Rh2 0.48, Pt1 0.27, Pt2 0.40, Pt3 0.34 μB. The magnetic atoms are taken to be those of Fe.", "The easiest direction is b. Spins along c cost 0.94 meV per magnetic atom more, and along a, the hardest, 4.51. The barrier between the first two is K = 1.04 MJ/m³, to within about 0.39 from the k-points and how they are summed.", "In meV per magnetic atom, the energy along c less that along b is made of +1.60 from spin–orbit coupling in second variation with smearing, −0.71 from removing the smearing and +0.04 from the dipolar fields between the atoms (without a sample's shape). Half the change in each element's spin–orbit energy is Fe −0.57, Rh +0.27, Pt +2.16. That splits what two elements cause together equally between them, and would add up to the first part if second order were exact.", "Orbital moments are means over a site's atoms, projected on orthogonalised (Löwdin) atomic orbitals, in second variation, and positive where parallel to the atom's spin.", "The dipolar part is summed over the spin density of the run without spin–orbit coupling. It leaves out each atom's field on itself, taking an atom to be all the points that lie nearest to it.", "In its projected form, r²SCAN sees the spin density only along the direction that is being tested, so a tilt of the spins away from that direction has no exchange field.", "The moments in this calculation differ from the ground state's by up to 0.12 μB, so it may be in another electronic state, with another anisotropy.", "The finest k-mesh has 7,560 points. The directions' energies are summed on it by tetrahedra, which have no smearing but converge more slowly with the k-mesh. The density, the spin and orbital moments and the elements' shares have a Gaussian smearing of 0.1 eV. The PAW data and the cutoff, of 627 eV, are the defaults of the DFT code.", "The remaining notes are on the crystal's structure and ground state.", "The magnetic order is undecided, since the lowest states are too close to rank with confidence."]}, "run_times": {"this_property": ["r²SCAN single point (10 atoms, 280 k-points, spin-polarised): 1.7 min on 8 vCPUs (Intel Xeon).", "NumPy and SciPy, dipolar sum over the spin density: 11 s on 8 vCPUs (Intel Xeon).", "r²SCAN single point with force-theorem magnetic anisotropy, continued from the converged state, 2 runs (10 atoms, 280 k-points, spin-polarised): 10 min (2,240-point k-mesh for the non-self-consistent bands) and 22 min (7,560-point k-mesh for the non-self-consistent bands) on 8 vCPUs (Intel Xeon).", "Together these used 4.6 vCPU-hours."]}}